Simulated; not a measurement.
{"formula": "Ca5Cu", "space_group": "Pmma", "property": "orbital make-up of the electronic states", "method": {"name": "r²SCAN, with Löwdin's projections of the states", "program": "our DFT code", "known_error": "In our tests on 61 crystals, our DFT code and VASP agreed within 0.05 eV on a centre and 1 point on a share nine times in ten, but another choice of orbitals often changes a share by 10 to 60% of itself, and typically moves a centre by 0.1 eV, or by 0.3 for an early metal's d and 0.7 for a metal's p."}, "notes": ["Our DFT code projects the states on free atoms' orbitals, made orthogonal by Löwdin's method, and our own script averages over energy, so counts and shares are approximate."], "caution": "Some of these results are doubtful; see the notes after them.", "structure": {"cell": {"a": 10.921, "b": 4.237, "c": 9.381}, "sites": [["Ca", "2a", 0, 0, 0], ["Ca", "2e", 0.25, 0, 0.4012], ["Ca", "2f", 0.25, 0.5, 0.0551], ["Ca", "4j", 0.0765, 0.5, 0.6881], ["Cu", "2e", 0.25, 0, 0.8206]], "relaxed_in": "r²SCAN", "starting_structure": "a calculated one from the Alexandria database"}, "values": {"filled_shells": null, "shares_at_the_fermi_level_percent": null}, "ground_state": {"method": "r²SCAN", "program": "our DFT code", "energy_above_hull_meV_per_atom": 49, "magnetic_order": "ferromagnetic", "kind_of_order_is_decided_in_this_method": false}, "notes_on_the_results": {"notes": ["A run for this analysis departs from the ground state's: a moment differs by 0.74 μB. So one of the two isn't converged, or they are in different states. For that reason its figures, which follow, don't count as the crystal's values. Filled states per atom, of the shells that this analysis covers, with their centre, and in brackets their mean energies around the 10% and the 90% mark: Cu 3d, 9.9 electrons at −2.94 eV (−3.05 to −2.83). Energies are from the Fermi level, and states are counted down to −12 eV. A shell may have gaps between its marks, and a little weight in a distant band can pull either one far out.", "A run for this analysis departs from the ground state's: a moment differs by 0.74 μB. So one of the two isn't converged, or they are in different states. For that reason its figures, which follow, don't count as the crystal's values. States at the Fermi level, per eV and per atom of each element: Ca 3d 0.594 and Cu 3d 0.044. So the states there are 62% Ca 3d, 1% Cu 3d and 37% in other orbitals. The d shell of Ca is wide enough to take in part of its neighbours' states, so its share can be too high. All the states, of both spins, per eV and atom: 0.801 at the Fermi level. Below it they average 0.807 over 0.3 eV and 0.639 over 1.5 eV, and above it 1.106 and 1.219. Within 1.5 eV of the Fermi level, and averaged over about 0.1 eV, that density is highest (1.70) at the upper end of that range. It is lowest (0.49) at the lower end of that range.", "The remaining notes are on the crystal's structure and ground state.", "The magnetic order is undecided, since a rougher run with opposed spins, which are slight within the atomic spheres, ended near or below parallel spins and wasn't followed up. DFT often gives a metal weak moments that the real one lacks, so this one's may not be real."]}, "run_times": {"this_property": ["Our DFT code, r²SCAN single point with density of states, 8 runs (12 atoms, 672-point k-mesh for the density of states, spin-polarised): from 1.8 min (144 k-points) to 3.8 min (390 k-points) on 16 vCPUs (AMD EPYC), summing to 22 min.", "Of these, the runs added for the analysis of the shells (methods run: r²SCAN) used 2.8 vCPU-hours.", "Of these, the runs added for the analysis of the Fermi level (methods run: r²SCAN) used 3.1 vCPU-hours.", "A calculation may also rest on runs that weren't added for it."]}}